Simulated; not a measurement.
{"film": "amorphous In–Ga–Zn oxide (In:Ga:Zn = 1:3:6)", "defect": "one or two trapped holes", "series": "Trapped holes in amorphous In–Ga–Zn oxide (In:Ga:Zn = 1:3:6), from site to site", "method": "Plane-wave PAW DFT in our DFT code, at the one k-point (¼, ¼, ¼) and at the film's own fixed lattice. r²SCAN found the structures, with the middle of a smooth cutoff at 330 eV in the searches and then at 540 eV. HSE06, DD-PBE0 and HISS are single points at those structures, at 510 eV. DD-PBE0 has 1/ε∞ = 0.288 of exact exchange, by the film's calculated ε∞, and HISS is a double range-separated hybrid. An even number of electrons was relaxed without spin, and then tested for a lower magnetic state in r²SCAN, but not in the hybrids. \"HSE06, relaxed\" is no single point, but has each structure converged again in HSE06. At each charge DFT relaxed starting structures about the site. Where a first round of those gave a form of the wanted sort, with an even number of electrons, a learned potential proposed more. The lowest form of that sort was taken, which needn't be the lowest in the cell. Where hops were searched, it then settled, step by step, into any lower minimum that it reaches with its charge kept, either over less than 0.2 eV or, if that minimum is no hop away, by a way no higher than its lowest hop. The film wasn't annealed about it. No atom comes or goes, and charge 0 is the perfect film. At +2 two O are bonded, as a peroxide. The first starts lay within about 3.5 Å of the chosen O, and were followed wherever they relaxed to. At +1 one hole is trapped, within 4.2 Å of the chosen O, and may lie on other atoms. A single hole counts as trapped if two atoms have at least 0.45 of its spin in r²SCAN, by Hirshfeld's moments. r²SCAN tends to spread a hole, and to distort the film too little about it. It may find none where a hybrid would, and the hybrids' single points may bind one too weakly. That, or a missed form, would make the correlation energy U too low. So a hole was also relaxed in HSE06 directly, with the metals pushed back from one O near the defect, and the spin set there. It began from r²SCAN's lowest minimum, or from the form with no hole, and r²SCAN's starts may include its result. In \"HSE06, relaxed\", levels and comparisons between sites take the lower of the two forms, unless that hole went over 4.2 Å away. Where it's over 0.1 eV the lower, those comparisons leave out the other methods' values that involve this charge, as a film's means always do. They leave out those values in every method where HSE06's hole didn't stay at the defect, and r²SCAN's lies over 0.2 eV above one that spread or went elsewhere. A formation energy has the Fermi level at the same method's conduction edge and has Kumagai and Oba's correction for a charge's images. A level (q/q′) is the Fermi level at which those charges' lowest forms tie. Unless they say otherwise, levels are counted from the same method's conduction edge in the perfect cell, with its atoms at rest, so a positive one is in the band. The valence edge is that cell's highest filled level, and a level under it means that the holes would rather be in the band. Two charges' forms may lie at different places, and what is calculated from both then includes the energy of that move. The edges are from a 2×2×2 mesh through Γ. Electrons that spread over more than a quarter of the atoms are the band's, and give no value. Atoms' charges and spins, lengths and harmonic wavenumbers are r²SCAN's, the last with all but the defect's own atoms held. A free energy adds the ideal gases, those atoms' modes and an O₂'s spin states, less the chosen O's three modes for each O of the film that those atoms include or replace, and no other change in the film's vibrations or edges. To see whether the glass itself had relaxed, each of r²SCAN's forms was undone and relaxed, which can miss a gain. A form one hop away wasn't, and may include one. It's the end of a hop that was recorded, and others may end lower. In, Ga and Zn count as bonded to O, F or N within 2.65, 2.35 and 2.5 Å, and to Cl within 0.35 more. Two anions are bonded within 2.1 Å, or 2.3 with Cl. A metal's count of O leaves out an added O₂. Its bond to O is broken or made if it passes that length by 0.15 Å on both sides. Coordinates are in Å from the middle of the defect's anions, or from the O that has most of a lone hole, as are a form's distances to the chosen site and to other forms. The film's change leaves out any atom that is added or taken out, with its bonds.", "film's_making": "The film is modelled by 8 cubic, periodic and stoichiometric cells of 154 atoms, with no surface and no hydrogen of their own. A learned potential cooled each from a melt, at 10 K/ps from 1,900 to 700 K, at no pressure. r²SCAN relaxed the cells to zero pressure, though a cube keeps a shear stress of about 1 GPa, and aged them: it put a vacancy (neutral, and +2) or a proton at each O, or a hydride beside each metal atom, relaxed, undid that and relaxed again, and kept any form that was over 0.04 eV lower with no O–O or metal–metal bond. A wider search can still find lower ones. A sputtered or ALD film isn't made so, and its structure may differ.", "known_errors": "At 30 sites of ten such defects in three compositions, r²SCAN's search was repeated with up to twice the starts and other random shakes. Of their 55 forms, 51 kept their energy within 0.05 eV. The other four differed by 0.3 to 0.5 eV (20 to 35% of r²SCAN's mean gap), two each way, so a search can miss a lower form. In cells four times as large, relaxed again in r²SCAN at the lower cutoff and with no new search, 55 formation energies moved by 0.13 eV, and 39 levels by 0.12 (root mean squares; both about 9% of that gap). Those of charged added O, of two holes and of two trapped electrons moved by up to 0.5. One lone hole spread further there. At the same structures, 16 r²SCAN levels differed in VASP by 0.04 eV, and 47 formation energies by 0.08 (root mean squares; 3 and 6% of that gap). From each method's conduction edge, 27 two-electron levels of added O, and of N, F or Cl in an O's place, lay on average 0.60 eV higher in r²SCAN than in the RPA with G₀W₀'s edge, and 0.42 higher in HSE06 (20 and 14% of G₀W₀'s gap). DD-PBE0's and HISS's differed from the RPA's by 2 and 4% of it (root mean squares).", "lab_check": "No energy or level of this defect in an amorphous film was compared with a measurement, so those and their trends with composition are unchecked. We found no sound measured energy of a peroxide of In, Ga or Zn. In crystals, the enthalpies of making Li₂O₂, SrO₂ and BaO₂ from their metals' oxides and O₂ were compared with measured ones, at 298 K and with r²SCAN's harmonic modes. HSE06's were too high by 0.29 eV for each added O (a root mean square; 49% of their size), which misses our bar of 0.2 eV, DD-PBE0's by 49%, HISS's by 41% and r²SCAN's by 27%. HSE06's changes between metals were off by 17% of the measured changes, within our bar of 50%. In crystalline β-Ga₂O₃ a spin resonance is put down to a hole that traps itself on one O, though that is disputed. r²SCAN's search found none there, which is a miss. HSE06's direct relaxation was added after that, and so doesn't count, but traps one, with its level 0.14 eV (3% of the gap) over the valence edge. HSE06's gap of amorphous InGaZnO₄ is 21% under measured ones, and DD-PBE0's and HISS's are 8 to 9% over.", "cell": {"atoms": "In7 Ga21 Zn42 O84", "side_Å": 12.53, "film's_density_g/cm³": 5.44}, "site": "cell 1, site 145, an O that was chosen for having the largest share of its cell's highest filled level in r²SCAN", "that_O_in_the_perfect_film": {"its_metals_(and_how_many_O_each_has)": "Zn at 1.87 Å (5 O), Zn at 1.91 Å (4 O), Zn at 1.92 Å (4 O)", "Bader_charge_e": -1.27, "electron's_potential_energy_over_the_mean_at_O_eV": 1.27, "atoms_within_3.5_Å_of_it_xyz": "O 0.00 0.00 0.00; Zn 1.53 1.05 0.30; Zn -0.03 -1.87 -0.38; Zn -0.95 0.03 1.67; O 1.24 -1.70 -1.87; O -2.26 -1.43 1.11; O -1.62 1.86 1.75; Zn -0.49 2.15 -2.12; O 1.26 2.42 -1.40; O 0.82 -2.90 1.09; Ga 0.44 -0.59 -3.13; O 2.31 0.52 2.25; O -1.07 0.52 -3.15; O -2.34 2.08 -1.31; O -1.43 -2.77 -1.40; O -0.37 -0.76 3.32; O 3.34 0.80 -0.48"}, "cell's_gap_eV": {"r²SCAN": 1.19, "HSE06": 2.36, "DD-PBE0": 3.43, "HISS": 3.23, "HSE06, relaxed": 2.4}, "calculated_static_permittivity_in_the_correction": 11.7, "charges": [{"charge": "+2", "starting_structures": "50, of which 7 shared their charge with a band, or had no bond to hold it", "it_is": "a peroxide ion", "bonds": ["O–O at 1.492 Å"], "its_anions": [{"atom": "O", "its_metals_(and_how_many_O_each_has)": "Ga at 1.91 Å (4 O), In at 2.14 Å (5 O)", "Bader_charge_e": -0.73}, {"atom": "O", "its_metals_(and_how_many_O_each_has)": "Zn at 1.92 Å (4 O), Zn at 2.25 Å (4 O)", "Bader_charge_e": -0.65}], "from_the_chosen_site_Å": 2.71, "film's_change": {"furthest_move": "O by 2.03 Å", "move_over_0.5_Å": "2 O and 1 Zn", "bonds_broken": "1 Zn–O", "bonds_made": "1 Zn–O"}, "atoms_within_3.5_Å_xyz": "O 0.48 0.28 0.50; O -0.48 -0.28 -0.50; Zn -0.31 1.09 -1.83; Ga 0.22 2.13 0.91; In 2.39 -0.64 0.20; Zn -0.87 -2.32 0.96; Zn -2.68 -0.18 -0.01; O 1.11 -2.30 1.38; O -0.41 2.80 -0.67; O -2.21 -1.13 1.53; O 1.55 0.67 -2.43; O -1.31 2.10 1.94; O 2.31 -2.01 -1.40; O -1.01 -3.20 -0.93", "its_own_atoms'_wavenumbers_cm⁻¹": [840, 584, 473, 280, 246, 229], "formation_energy_eV": {"r²SCAN": 3.74, "HSE06": 4.24, "DD-PBE0": 5.19, "HISS": 5.2, "HSE06, relaxed": 4.29}, "of_which_the_images'_correction_in_r²SCAN_eV": 0.53}, {"charge": "+1", "starting_structures": "11, of which 1 spread the hole over many atoms", "atoms_with_at_least_0.1_of_the_hole's_spin": [{"atom": "O", "its_metals_(and_how_many_O_each_has)": "Zn at 1.90 Å (5 O), Zn at 1.92 Å (4 O), Zn at 1.93 Å (4 O)", "Bader_charge_e": -1.06, "spin": 0.37}, {"atom": "O", "its_metals_(and_how_many_O_each_has)": "Ga at 1.82 Å (4 O), Zn at 1.91 Å (4 O), Zn at 1.92 Å (4 O)", "Bader_charge_e": -1.23, "spin": 0.12, "from_the_first_Å": 2.91}], "from_the_chosen_site_Å": 0.16, "film's_change": {"furthest_move": "O by 0.17 Å"}, "atoms_within_3.5_Å_xyz": "O 0.00 0.00 0.00; Zn 1.47 1.18 0.22; Zn -1.03 0.07 1.62; Zn -0.14 -1.86 -0.50; O 1.12 -1.58 -1.96; O -2.33 -1.32 0.98; O -1.60 1.90 1.51; O 0.73 -2.82 0.98; O 1.15 2.46 -1.50; O 2.23 0.60 2.14; Zn -0.58 2.25 -2.31; O -0.41 -0.68 3.23; Ga 0.35 -0.50 -3.28; O 3.25 0.89 -0.59; O -1.54 -2.70 -1.49", "formation_energy_eV": {"r²SCAN": 1.42, "HSE06": 2.13, "DD-PBE0": 2.62, "HISS": 2.56, "HSE06, relaxed": 1.97}, "of_which_the_images'_correction_in_r²SCAN_eV": 0.13, "the_hole_as_it_relaxed_in_HSE06_directly,_with_that_method's_lengths_and_spins": {"atoms_with_at_least_0.1_of_the_hole's_spin": [{"atom": "O", "its_metals_(and_how_many_O_each_has)": "Zn at 1.96 Å (5 O), Zn at 2.01 Å (4 O), Zn at 2.02 Å (4 O)", "spin": 0.84}], "from_the_chosen_site_Å": 0.38, "from_the_other_charges'_forms_Å": {"+2": 2.4}, "film's_change": {"furthest_move": "O by 0.38 Å"}, "formation_energy_eV": {"HSE06, relaxed": 1.97}}}], "between_the_charges'_forms_in_r²SCAN_Å": {"+2 and +1": 2.6}, "levels_from_the_conduction_edge_eV": {"(+2/0)": {"r²SCAN": -1.87, "HSE06": -2.12, "DD-PBE0": -2.59, "HISS": -2.6, "HSE06, relaxed": -2.14}, "(+2/+1)": {"r²SCAN": -2.31, "HSE06": -2.11, "DD-PBE0": -2.57, "HISS": -2.64, "HSE06, relaxed": -2.32}, "(+1/0)": {"r²SCAN": -1.42, "HSE06": -2.13, "DD-PBE0": -2.62, "HISS": -2.56, "HSE06, relaxed": -1.97}}, "those_levels_over_the_valence_edge_eV": {"(+2/0)": {"r²SCAN": -0.68, "HSE06": 0.24, "DD-PBE0": 0.84, "HISS": 0.63, "HSE06, relaxed": 0.25}, "(+2/+1)": {"r²SCAN": -1.12, "HSE06": 0.25, "DD-PBE0": 0.86, "HISS": 0.59, "HSE06, relaxed": 0.08}, "(+1/0)": {"r²SCAN": -0.23, "HSE06": 0.23, "DD-PBE0": 0.81, "HISS": 0.67, "HSE06, relaxed": 0.43}}, "correlation_energy_U,_the_second_electron's_level_less_the_first's_eV": {"r²SCAN": 0.89, "HSE06": -0.01, "DD-PBE0": -0.04, "HISS": 0.08, "HSE06, relaxed": 0.35}, "notes": ["In r²SCAN the level (+2/0) is under the valence edge, so that charge's holes would rather be in the band.", "In r²SCAN the level (+2/+1) is under the valence edge, so that charge's holes would rather be in the band.", "In r²SCAN the level (+1/0) is under the valence edge, so that charge's holes would rather be in the band."], "note_on_the_runs": "A run of rough relaxations has up to four, with the time of all and the steps of the longest.", "run_times": ["rough r²SCAN relaxations of a search, in our DFT code, 32 runs (154 atoms): 66 to 948 s each on 4 vCPUs (AMD EPYC, Intel Xeon).", "relaxations with a learned potential, and not DFT (154 atoms): 5 s on one shared H100.", "r²SCAN relaxation and single point, in our DFT code, 2 runs (154 atoms): 187 to 305 s each on 8 vCPUs (AMD EPYC).", "single points in HSE06, DD-PBE0, HISS, with the search for lower states, in our DFT code, 2 runs (154 atoms): 74 to 157 s each on one H100.", "HSE06 relaxation and single point, in our DFT code, 3 runs (154 atoms): 32 to 73 s each on one H100.", "r²SCAN force constants by finite differences, in our DFT code, 2 runs (154 atoms): 374 to 993 s each on 8 vCPUs (Intel Xeon).", "r²SCAN relaxation and single point, in our DFT code (154 atoms): 17 s on one H200.", "rough r²SCAN relaxations of a search, in our DFT code (154 atoms): 11 s on one H200.", "single points in HSE06, DD-PBE0, HISS, with the search for lower states, in our DFT code (154 atoms): 40 s on one H200.", "HSE06 relaxation and single point, in our DFT code (154 atoms): 32 s on one H200.", "single points in r²SCAN, HSE06, DD-PBE0, HISS, with the search for lower states, in our DFT code (154 atoms): 99 s on one H200.", "single points in HSE06, with the search for lower states, in our DFT code (154 atoms): 35 s on one H200."]}